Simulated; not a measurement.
{"formula": "CaAlH5", "space_group": "P2_1/c", "property": "Seebeck coefficient against doping and temperature", "of": {"carriers": "electrons"}, "method": {"name": "Boltzmann equation at a constant relaxation time, on HSE06's bands with spin–orbit coupling, as our own script fitted them to its levels and r²SCAN's", "program": "The DFT code and BoltzTraP2 26.3.1", "known_error": "In our only tests with gaps over 1 eV in r²SCAN, on three oxides and TiCoSb, whose gaps reach 2.2 eV, it fell short of all 14 measured coefficients, typically by a third. Our checks add no k-points between the lines that a note describes, so a value can occasionally be off by several times what they show, above all where many bands cross near an edge, as in a supercell."}, "notes": ["Each mass is that of one parabolic band with as many electrons and the same conductivity or Seebeck coefficient.", "The values without an axis are for grains of all orientations side by side. In so low a symmetry the axes are the conductivity's principal ones, which are found anew at each doping and temperature.", "While one sign of carrier conducts, the coefficient depends on how the relaxation time changes with energy, and not on its length. The second set of values has scattering in proportion to the density of states, which in doped crystals missed measurements by more, nearly always falling short, and sometimes had the wrong sign.", "The highest power factor is sought among the dopings of 10¹⁷ to 10²¹ per cm³ that give the coefficient the carriers' own sign, and leave the Fermi level within 0.5 eV of the gap.", "Doping only moves the Fermi level in the static crystal's bands, which is crude at 10²¹ per cm³. Phonon drag and polarons are left out, and whether the crystal can be so doped or so heated isn't calculated.", "The remaining notes are on the crystal's structure and ground state.", "The gap in r²SCAN is typically 20 to 30% too narrow, by our tests."], "values": {"net_doping_per_cm3": [1e+18, 1e+19, 1e+20, 1e+21], "seebeck_coefficient_microvolt_per_K": {"300 K": [-459, -264, -100, -15], "600 K": [-548, -351, -166, -36], "900 K": [-599, -401, -210, -63]}, "seebeck_coefficient_with_scattering_by_density_of_states_microvolt_per_K": {"300 K": [-414, -222, -71, null], "600 K": [-502, -305, -125, 15], "900 K": [-549, -352, -162, 4]}, "seebeck_coefficient_by_axis_microvolt_per_K": {"best conducting": {"300 K": [null, -265, -101, null], "600 K": [-550, -353, -168, null], "900 K": [-602, -404, -212, null]}, "second": {"300 K": [-460, -265, -101, -13], "600 K": [-550, -353, -168, -39], "900 K": [-602, -405, -213, null]}, "third": {"300 K": [-456, -262, -97, -15], "600 K": [-542, -346, -159, -33], "900 K": [-591, -394, -202, -60]}}, "conductivity_over_relaxation_time_1e18_per_ohm_m_s": {"300 K": [0.037, 0.37, 3.6, 28], "600 K": [0.036, 0.36, 3.5, 26], "900 K": [0.034, 0.34, 3.4, 24]}, "conductivity_over_relaxation_time_by_axis_1e18_per_ohm_m_s": {"best conducting": {"300 K": [null, 0.4, 4.0, 34], "600 K": [0.039, 0.39, 3.9, 31], "900 K": [0.038, 0.38, 3.7, 27]}, "second": {"300 K": [0.039, 0.39, 3.9, 30], "600 K": [0.039, 0.39, 3.8, 29], "900 K": [0.037, 0.37, 3.7, 27]}, "third": {"300 K": [0.031, 0.31, 3.0, 20], "600 K": [0.03, 0.3, 2.9, 18], "900 K": [0.028, 0.27, 2.6, 17]}}, "fermi_level_above_the_conduction_band_bottom_eV": {"300 K": [-0.07, -0.01, 0.1, 0.43], "600 K": [-0.2, -0.08, 0.07, 0.41], "900 K": [-0.35, -0.17, 0.03, 0.38]}, "conductivity_mass_in_electron_masses": {"300 K": [0.77, 0.77, 0.78, 1.0], "600 K": [0.78, 0.78, 0.79, 1.1], "900 K": [0.82, 0.82, 0.84, 1.2]}, "seebeck_mass_in_electron_masses": {"300 K": [0.76, 0.76, 0.77, null], "600 K": [0.76, 0.76, 0.76, 0.6], "900 K": [0.76, 0.76, 0.75, 0.72]}, "highest_power_factor_over_relaxation_time_1e10_W_per_m_K2_s": {"300 K": null, "600 K": 9.9, "900 K": 16}, "doping_at_that_power_factor_per_cm3": {"300 K": null, "600 K": 1e+20, "900 K": 2e+20}, "seebeck_coefficient_at_that_power_factor_microvolt_per_K": {"300 K": null, "600 K": -141, "900 K": -155}, "gap_of_these_bands_eV": 3.62}, "structure": {"cell": {"a": 8.309, "b": 6.901, "c": 12.346, "beta": 128.4}, "sites": [["Ca", "4e", 0.1595, 0.2296, 0.3497], ["Ca", "4e", 0.2815, 0.7693, 0.0433], ["Al", "4e", 0.2863, 0.2196, 0.6579], ["Al", "4e", 0.3059, 0.6921, 0.3106], ["H", "4e", 0.0612, 0.2137, 0.6308], ["H", "4e", 0.111, 0.7115, 0.1395], ["H", "4e", 0.1503, 0.5639, 0.3359], ["H", "4e", 0.1957, 0.6135, 0.8373], ["H", "4e", 0.2356, 0.057, 0.5381], ["H", "4e", 0.2281, 0.0979, 0.0461], ["H", "4e", 0.3842, 0.0296, 0.7875], ["H", "4e", 0.389, 0.1444, 0.3027], ["H", "4e", 0.4531, 0.6965, 0.7759], ["H", "4e", 0.4961, 0.6951, 0.4826]], "relaxed_in": "r²SCAN", "starting_structure": "a measured one from the Crystallography Open Database"}, "ground_state": {"method": "r²SCAN", "program": "dft", "energy_above_hull_meV_per_atom": 0, "magnetic_order": "none"}, "notes_on_the_results": {"notes": ["The bands are r²SCAN's, corrected by a fit to HSE06's own levels at 35 k-points. Near the edges the fit misses a point that is left out of it by about 3 meV, on average.", "The bands have a gap of 3.62 eV, against a gap of 2.99 eV in r²SCAN with spin–orbit coupling.", "Within 0.3 eV of their bottom, the conduction bands have minima at Γ (one valley).", "The sums count the calculated bands' states within 1.2 eV of the band edges, with BoltzTraP2's limit on the Fermi function's argument (fd._FD_XMAX) set to 60. For the second set, our script finds the mean squared velocity at each energy in bins of 0.005 meV, on up to eight randomly shifted k-meshes.", "BoltzTraP2 interpolated the bands from 439 k-points that symmetry leaves distinct, and misses further points near the edges by about 1 meV. The crystal's lattice planes lie up to 9.7 Å apart, so each k-point near a band edge was put on a line of 12 across the zone, at right angles to those planes. As a check, the sums were repeated with lines of half as many, and with a Fourier series that is smoother from one line to the next, each time with other random shifts. That changes the given tables of Seebeck coefficients and conductivities by 5% or less, with a coefficient's size taken as at least 86 μV/K and at most 500. Any that it changes by over 5%, or doesn't give, is null, as is an axis's coefficient wherever its conductivity is. So is any mass or power factor that rests on one, or itself changes by over 10%, or whose best doping isn't settled."]}, "run_times": {"this_property": ["r²SCAN+SOC single point with band energies, 6 runs (56 atoms, 24 k-points): from 14 s (bands at 5 k-points) to 3.5 min (bands at 64 k-points) on 16 vCPUs, summing to 6.5 min.", "Gaussian-process model of a hybrid's correction to the bands, 3 runs: 1 to 2 s each on 4 vCPUs (AMD EPYC), summing to 4 s.", "HSE06+SOC single point with band energies, 2 runs (56 atoms, 8 k-points, light settings): 70 s (bands at 12 k-points) and 2.1 min (bands at 18 k-points) on 32 vCPUs (AMD EPYC).", "r²SCAN+SOC single point with band energies, 4 runs (56 atoms, 24 k-points, bands at 76 k-points): 88 s to 3.2 min each on 16 vCPUs (Intel Xeon), summing to 10 min.", "BoltzTraP2, band interpolation and Boltzmann transport, 3 runs (56 atoms, 13 bands): from 9 s to 11 s (both of those: 439 irreducible k-points) on 4 vCPUs (Intel Xeon), summing to 31 s.", "BoltzTraP2, band interpolation and search for valleys (56 atoms, 13 bands, 141 irreducible k-points): 2 s on 4 vCPUs (Intel Xeon).", "Together these used 6.2 vCPU-hours."]}}